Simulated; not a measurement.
{"formula": "Ba8Sr6Ir", "space_group": "R-3", "property": "magnetic moments under pressure", "method": {"name": "r²SCAN, from cells of slightly less and more volume with the shape and atoms relaxed, at 0 K", "program": "dft", "known_error": "In our tests of r²SCAN on three strongly magnetic metals, the net moment's fall with pressure was within 12% of the measured one in two of them, but three times too small in YFe₂, and in 29 crystals whose d ln m/d ln V was 1 or more, another meta-GGA found no magnetic order in half, and typically differed by a factor of two in the rest."}, "notes": ["The values leave out spin–orbit coupling.", "The remaining notes are on the crystal's structure and ground state.", "r²SCAN can give a metal moments that are too large, or that the real one lacks, and can choose the wrong order."], "values": {"log_moment_slope_with_log_volume": -0.14, "hydrostatic_bulk_modulus_GPa": 10.4}, "structure": {"cell": {"a": 11.827, "c": 21.984}, "sites": [["Ba", "6c", 0, 0, 0.2554], ["Ba", "18f", 0.046, 0.2296, 0.9205], ["Sr", "18f", 0.0575, 0.2368, 0.4194], ["Ir", "3a", 0, 0, 0]], "relaxed_in": "r²SCAN", "starting_structure": "a calculated one from the Alexandria database"}, "ground_state": {"method": "r²SCAN", "program": "dft", "energy_above_hull_meV_per_atom": 2, "magnetic_order": "ferromagnetic", "kind_of_order_is_decided_in_this_method": false}, "notes_on_the_results": {"notes": ["With 2% less and more volume (steps of 0.02 in ln V), and the shape and atoms relaxed, in the same magnetic order, the pressure changes by +0.22 and −0.20 GPa, which is a bulk modulus of 10.4 GPa. Each 1% of volume changes a by 0.32% and c by 0.36%.", "The integral of the spin density's size, which is 0.47 μB per atom, changes by +0.27% when squeezed and by −0.27% when stretched, so d ln m/d ln V is −0.14. The net moment changes by +0.001 and −0.008 μB per formula unit."]}, "run_times": {"this_property": ["r²SCAN relaxation in a fixed cell, 5 runs (15 atoms, 5×5×5 k-mesh, spin-polarised): from 80 s (1 step) to 2.7 min (3 steps) on 16 vCPUs (AMD EPYC), summing to 10 min."]}}